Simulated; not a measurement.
{"formula": "Pd12CuGa3", "space_group": "P4/mmm", "property": "orbital make-up of the electronic states", "method": {"name": "r²SCAN, with Löwdin's projections of the states", "program": "our DFT code", "known_error": "In our tests on 61 crystals, our DFT code and VASP agreed within 0.05 eV on a centre and 1 point on a share nine times in ten, but another choice of orbitals often changes a share by 10 to 60% of itself, and typically moves a centre by 0.1 eV, or by 0.3 for an early metal's d and 0.7 for a metal's p."}, "notes": ["Our DFT code projects the states on free atoms' orbitals, made orthogonal by Löwdin's method, and our own script averages over energy, so counts and shares are approximate.", "A shell's centre is the mean energy of the middle 80% of its filled states, over all its element's atoms, and its marks are the means around their 10% and 90% points. Its count includes its share of the bonds, so a formally empty shell has one too.", "Energies are from the Fermi level, and states are counted down to −12 eV, or −17 for Ga 4s and Ga 4p. A shell may have gaps between its marks, so its centre is a mean and needn't be a level. Weight in a distant band can pull a mark far out, and the centre too.", "Densities of states are of both spins, and are converged to about 5%, except beside narrow peaks and in dips. Those at the Fermi level are averaged over about 0.1 eV, so beside a steep edge they take in its tail.", "The rest of the states lies in shells that aren't named, such as most elements' outer s, or in no orbital, as between the atoms. Most metals' empty p shells aren't projected on, so their neighbours' counts and shares take in part of that weight."], "values": {"filled_shells": {"Pd 4d": {"electrons_per_atom": 9.3, "centre_eV": -2.73, "lower_mark_eV": -4.7, "upper_mark_eV": -0.8}, "Cu 3d": {"electrons_per_atom": 9.7, "centre_eV": -2.35, "lower_mark_eV": -3.9, "upper_mark_eV": -1.1}, "Ga 4s": {"electrons_per_atom": 1.2, "centre_eV": -6.67, "lower_mark_eV": -8.4, "upper_mark_eV": -0.8}, "Ga 4p": {"electrons_per_atom": 2.0, "centre_eV": -3.89, "lower_mark_eV": -5.8, "upper_mark_eV": -1.3}}, "states_at_the_fermi_level_per_eV_per_atom": 0.82, "mean_states_per_eV_per_atom_in_ranges_from_the_fermi_level": {"−1.5 to 0 eV": 1.33, "−0.3 to 0 eV": 0.97, "0 to 0.3 eV": 0.68, "0 to 1.5 eV": 0.3}, "shares_at_the_fermi_level_percent": {"Pd 4d": 79, "Ga 4s": 4, "Ga 4p": 4, "Cu 3d": 2, "the rest": 11}, "states_at_the_fermi_level_per_eV_per_atom_of_its_element": {"Pd 4d": 0.87, "Cu 3d": 0.27, "Ga 4s": 0.17, "Ga 4p": 0.16}}, "structure": {"cell": {"a": 3.913, "c": 15.187}, "sites": [["Pd", "1a", 0, 0, 0], ["Pd", "1b", 0, 0, 0.5], ["Pd", "2g", 0, 0, 0.2474], ["Pd", "4i", 0, 0.5, 0.1234], ["Pd", "4i", 0, 0.5, 0.3733], ["Cu", "1c", 0.5, 0.5, 0], ["Ga", "1d", 0.5, 0.5, 0.5], ["Ga", "2h", 0.5, 0.5, 0.2496]], "relaxed_in": "r²SCAN", "starting_structure": "a calculated one from the Alexandria database"}, "ground_state": {"method": "r²SCAN", "program": "our DFT code", "energy_above_hull_meV_per_atom": 61, "magnetic_order": "none"}, "notes_on_the_results": {"notes": ["Within 1.5 eV of the Fermi level the density of states, per eV and atom and averaged over about 0.1 eV, is highest (2.04) at the lower end of that range. Within 1.5 eV of the Fermi level it is lowest (0.17) at +0.90 eV."]}, "run_times": {"this_property": ["Our DFT code, r²SCAN single point with density of states (16 atoms, 243 k-points, 1,445-point k-mesh for the density of states): 47 s on 16 vCPUs (Intel Xeon)."]}}